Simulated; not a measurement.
{"formula": "CaVSi2O7", "space_group": "C2", "property": "spontaneous polarisation and its reversal", "method": {"name": "r²SCAN+U (U = 1 eV on V), by the Berry phase along a path from a relaxed non-polar structure, at 0 K", "program": "The DFT code, with our own scripts for that structure, the path, the branch and the barrier", "known_error": "No measurement tests this route's polarisation, but those of 22 ferroelectric phases were typically 28% from the measured ones in our tests."}, "notes": ["The polarisation by this route is the change from the reference, a non-polar structure halfway to the reversed crystal, on the one branch that the Berry phase follows over 10 points of a path from there to the crystal, which are interpolated and not relaxed. It is the charge that this route carries, and one that moves other atoms, or turns whole molecules, can give another size or the opposite sign.", "The shifts of the crystal's sites run from the reference to the crystal, and are measured from the mean of the O atoms.", "The reference is the top of the path. Another route could be easier.", "References were sought only in the crystal's primitive cell. An antipolar order that needs a larger cell wasn't tried, and could lie far lower, even below the crystal.", "The remaining notes are on the crystal's structure and ground state.", "r²SCAN+U can choose the wrong magnetic order, or give one to a crystal that really has none.", "A U can give moments to a compound with one d electron that really has none, as it does the metal SrVO₃, and VO₂, whose ions really pair."], "caution": "Some of these results are doubtful; see the notes after them.", "structure": {"cell": {"a": 6.645, "b": 8.261, "c": 4.558, "beta": 99.53}, "sites": [["Ca", "2a", 0, 0, 0], ["V", "2a", 0, 0.6038, 0], ["Si", "4c", 0.2161, 0.2763, 0.4245], ["O", "2b", 0, 0.1993, 0.5], ["O", "4c", 0.1256, 0.7858, 0.27], ["O", "4c", 0.1749, 0.4428, 0.2384], ["O", "4c", 0.2124, 0.6341, 0.7904]], "relaxed_in": "r²SCAN+U (U = 1 eV on V)", "starting_structure": "a calculated one from the Alexandria database"}, "values": {"spontaneous_polarisation_μC_per_cm2": null, "switching_barrier_upper_bound_meV_per_atom": 555, "polar_well_depth_upper_bound_meV_per_atom": null, "ideal_switching_field_upper_bound_MV_per_cm": null, "polarisation_by_this_route_μC_per_cm2": 131, "its_components_along_the_axes_μC_per_cm2": {"b": -131}, "quanta_between_branches_μC_per_cm2": {"b": 107}, "shifts_along_the_polarisation_Å": {"Ca": 1.09, "V": 0.23, "Si": 0.87, "O1": -0.55, "O2": 0.36, "O3": -0.06, "O4": -0.02}, "reference_band_gap_eV": 0.64, "reference_energy_above_the_crystal_meV_per_atom": null, "reference_structure": {"space_group": "C2/m", "cell": {"a": 6.995, "b": 6.306, "c": 4.865, "beta": 94.74}, "sites": [["Ca", "2a", 0, 0, 0], ["V", "2b", 0, 0.5, 0], ["Si", "4f", 0.25, 0.25, 0.5], ["O", "2c", 0, 0, 0.5], ["O", "4i", 0.3379, 0, 0.3446], ["O", "8j", 0.1516, 0.3032, 0.1942]]}}, "ground_state": {"method": "r²SCAN+U", "program": "dft", "energy_above_hull_meV_per_atom": 56, "magnetic_order": "ferromagnetic"}, "notes_on_the_results": {"notes": ["Those differ slightly, which adds to the error of any difference between the runs, and can by itself fail a check.", "The polarisation is given as this route's and not as the crystal's, since the route breaks covalent bonds of O, and so doesn't show that a field could reverse the crystal.", "Relaxed with its symmetry held, the reference came out 555 meV per atom above the crystal. It is given with its own axes, origin and order of sites.", "The ideal field, which is too unsure to be given as a value, came out as 185 MV/cm, from the path's steepest slope of the energy against the polarisation, with the whole crystal turning over at once. That is 3.1 times the path's mean slope, against 1.5 in a simple double well. Much of it may therefore arise because the points between the ends aren't relaxed. Real crystals switch at far lower fields, by moving the walls between domains, if they don't break down first.", "The path has a gap at every point that was calculated.", "With a U this crystal's electrons have several states, which weren't searched again in the reference. That could therefore lie lower, so its energy, the well's depth and the field aren't given as values. Where a reference slides back into the crystal, it is relaxed again from a symmetric filling of the orbitals, which can leave it tens of meV per atom too high."]}, "run_times": {"this_property": ["r²SCAN+U relaxation, 2 runs (11 atoms, spin-polarised): 14 s (75 k-points, 13 steps) and 15 s (180 k-points, 2 steps) on 16 vCPUs (Intel Xeon).", "r²SCAN+U single point (11 atoms, 360 k-points, spin-polarised): 29 s on 16 vCPUs (Intel Xeon).", "r²SCAN+U single point with band energies, 3 runs (11 atoms, 360 k-points, spin-polarised): from 20 s (bands at 15 k-points) to 60 s (bands at 73 k-points) on 16 vCPUs (Intel Xeon), summing to 1.9 min.", "r²SCAN+U single point with Berry-phase polarisation, 8 runs (11 atoms, 7×7×7 k-mesh, spin-polarised): 43 to 96 s each on 16 vCPUs (Intel Xeon), summing to 8.3 min.", "r²SCAN+U single point with Berry-phase polarisation, 4 runs (11 atoms, 7×7×7 k-mesh, spin-polarised): 13 to 21 s each on 16 vCPUs, summing to 66 s.", "Together these used 3.3 vCPU-hours."]}}